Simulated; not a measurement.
{"formula": "NaInSe2", "space_group": "R-3m", "property": "the gap and the moments in a hybrid functional", "method": {"name": "a hybrid functional, starting from the crystal as relaxed in r²SCAN", "program": "dft", "settings": {"hybrid": "r2SCANh"}, "run_in": "r²SCANh", "as_run": ["The DFT code calculated the crystal as relaxed in r²SCAN, with no atom moved, in r²SCANh, which has 10% exact exchange at every range, with the rest of exchange and correlation from r²SCAN."], "in_general": "Bands and any moments are made self-consistent in the hybrid from the ground state's magnetic order, with atoms held and without spin–orbit coupling. The less a crystal screens, the more exact exchange it needs. In our tests against 125 nonmagnetic solids' measured gaps, HSE06 was mostly nearer where PBE0 gave under 5 eV, which averaged 0.5 too wide. PBE0 was nearer above. Beyond 6.5 eV both fell short. The DFT code gives the levels and the moments, and our own scripts find the band edges among them."}, "notes": ["The DFT code calculated the crystal as relaxed in r²SCAN, with no atom moved, in r²SCANh, which has 10% exact exchange at every range, with the rest of exchange and correlation from r²SCAN."], "structure": {"cell": {"a": 3.997, "c": 20.88}, "sites": [["Na", "3a", 0, 0, 0], ["In", "3b", 0, 0, 0.5], ["Se", "6c", 0, 0, 0.2406]], "relaxed_in": "r²SCAN", "starting_structure": "a measured one from the Crystallography Open Database"}, "values": {"band_gap_by_r²SCANh_in_eV": 2.0}, "notes_on_the_results": {"notes": ["Band gap (r²SCANh): 2.00 eV, indirect, from a point near k = (0, 0.13, 1.04) to the zone-boundary point k = (0, 0.5, 1). The least direct gap is 2.26 eV, at the zone-boundary point k = (0, 0.5, 1). r²SCAN's own gap is 1.49 eV, and its least direct gap is 1.74 eV. Here k is in the reciprocal axes of the conventional cell."]}, "run_times": {"this_calculation": ["r²SCANh single point with band energies (4 atoms, 196 k-points, bands at 3 k-points): 73 s on 16 vCPUs (AMD EPYC)."]}}